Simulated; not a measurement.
{"formula": "SrAg2", "space_group": "P6/mmm", "property": "relaxed structure and formation energy", "method": {"name": "r²SCAN", "program": "dft", "known_error": "On alloys and other crystals with few anions or none in our tests, it missed measured formation enthalpies by 0.05 eV per atom and volumes by 1.5% on average. Its competing phases and elements may have used any of our builds. Put on one zero, their energies agreed within 0.13 meV per atom in nine of ten, but about one magnetic run in fifty ended in another state."}, "notes": ["A learned potential took the relaxation's first steps, and DFT finished it. No distortion of lower symmetry was looked for, except any that an order of spins or orbitals brings, so the crystal may be unstable against one.", "The hull is built from a list of measured and predicted phases of these elements, in the same method. Most of those were relaxed by a learned potential and then loosely by DFT, which in a few left the potential's cell as it was.", "In our tests the cohesive energies of 22 transition metals missed by 0.4 eV per atom on average, and a compound carries its elements' errors in proportion.", "The states at the Fermi level are averaged over about 0.1 eV.", "The formation energy is relative to fcc Sr (ferromagnetic in r²SCAN, unlike the real metal; the moments lower that metal by about 8 meV per Sr atom) and fcc Ag."], "structure": {"cell": {"a": 4.76, "c": 4.073}, "sites": [["Sr", "1a", 0, 0, 0], ["Ag", "2d", "1/3", "2/3", 0.5]], "relaxed_in": "r²SCAN", "before_relaxation": {"source": "a calculated one from the Alexandria database", "space_group": "P6/mmm", "cell": {"a": 4.843, "c": 4.016}, "sites": [["Sr", "1a", 0, 0, 0], ["Ag", "2d", "1/3", "2/3", 0.5]]}}, "values": {"formation_energy_eV_per_atom": -0.273, "energy_above_hull_meV_per_atom": 15, "cohesive_energy_eV_per_atom": 2.78, "band_gap_eV": 0.0, "states_at_fermi_level_per_eV_per_atom": 0.37, "unenhanced_sommerfeld_coefficient_mJ_per_K2_per_mol_of_atoms": 0.86, "density_g_per_cm3": 6.3, "volume_Å3_per_atom": 26.64, "magnetic_order": "none", "dimensions_of_bonding": 3, "is_polar": false, "nearest_neighbours_Å": {"Ag–Ag": 2.75, "Sr–Ag": 3.42}, "neighbours": {"Sr": "12 Ag at 3.42 Å and 2 Sr at 4.07 Å", "Ag": "3 Ag at 2.75 Å and 6 Sr at 3.42 Å"}, "lowest_mixture_of_other_formulas": [{"formula": "Sr2Ag3", "space_group": "Cmcm", "share_of_atoms": 0.714, "formation_energy_eV_per_atom": -0.271, "structure_is_from": "Alexandria"}, {"formula": "SrAg5", "space_group": "P6/mmm", "share_of_atoms": 0.286, "formation_energy_eV_per_atom": -0.181, "structure_is_from": "the Materials Project"}], "energy_above_that_mixture_meV_per_atom": -28}, "measured": ["Measured on SrAg2 (Imma): volume 25.57 Å³/atom (diffraction)."], "notes_on_the_results": {"notes": ["The crystal lies 15 meV per atom above another structure of this formula, a measured one (COD 1509720) in space group Imma. That structure has a formation energy of −0.287 eV per atom and 25.6 Å³ per atom, and is listed with 6 atoms in its primitive cell. On its own mesh of k-points, that structure's gap is zero in r²SCAN.", "The relaxed crystal is itself among the listed phases, one built by analogy with a form of BaAg₂.", "No lower state came from starting with parallel spins."]}, "run_times": {"relaxation_and_ground_state": ["The learned potential PET-MAD, first guess at the structure, which DFT may not use (3 atoms): 17 s on 4 vCPUs (AMD EPYC).", "r²SCAN single point, 4 runs (3 atoms): from 6 s (150 k-points, spin-polarised) to 8 s (576 k-points, spin-polarised, light settings) on 4 vCPUs (AMD EPYC), summing to 28 s.", "r²SCAN relaxation (3 atoms, 576 k-points, 5 steps): 11 s on 4 vCPUs (AMD EPYC).", "r²SCAN relaxation (3 atoms, 3,136 k-points, 6 steps): 9 s on 16 vCPUs (AMD EPYC).", "r²SCAN single point with band energies (3 atoms, 640 k-points, bands at 224 k-points): 10 s on 4 vCPUs (AMD EPYC).", "Together these used 6.8 vCPU-minutes."]}}